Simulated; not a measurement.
{"formula": "Cs2Sn(PO4)2", "space_group": "P-3", "property": "relaxed structure and formation energy", "method": {"name": "r²SCAN", "program": "dft", "known_error": "On oxides and halides in our tests, it missed measured formation enthalpies by 0.07 eV per atom and volumes by 1% on average. Its competing phases and elements may have used any of our builds. Put on one zero, their energies agreed within 0.13 meV per atom in nine of ten, but about one magnetic run in fifty ended in another state."}, "notes": ["A learned potential took the relaxation's first steps, and DFT finished it. No distortion of lower symmetry was looked for, except any that an order of spins or orbitals brings, so the crystal may be unstable against one.", "The values with spin–orbit coupling rest on a further run, with no atom moved. All the others leave it out.", "The hull is built from a list of measured and predicted phases of these elements, in the same method. Most of those were relaxed by a learned potential and then loosely by DFT, which in a few left the potential's cell as it was.", "A label such as O1 counts that element's sites, in the structure's order.", "The formation energy is relative to bcc Cs, grey Sn, black P (measured enthalpies usually start from red P or else from white P, which lies higher) and O₂ molecules.", "Our list of phases has no other structure of this formula, so none was compared.", "The gap in r²SCAN is typically 20 to 30% too narrow, by our tests."], "values": {"formation_energy_eV_per_atom": -2.339, "energy_above_hull_meV_per_atom": 0, "cohesive_energy_eV_per_atom": 4.96, "band_gap_eV": 4.65, "gap_is_direct": true, "least_direct_gap_eV": 4.65, "density_g_per_cm3": 4.2, "volume_Å3_per_atom": 17.47, "magnetic_order": "none", "formation_energy_with_spin_orbit_eV_per_atom": -2.337, "band_gap_with_spin_orbit_eV": 4.64, "least_direct_gap_with_spin_orbit_eV": 4.64, "dimensions_of_bonding": 3, "is_polar": false, "nearest_neighbours_Å": {"P–O": 1.52, "Sn–O": 2.04, "Cs–O": 2.99}, "neighbours": {"Cs": "7 O (3 at 2.99 and 4 at 3.15 Å) [3 more O at 3.87 Å]", "Sn": "6 O at 2.04 Å [SnO₆ octahedron]", "P": "4 O (1 at 1.52 and 3 at 1.55 Å)", "O1": "1 P at 1.52 Å and 4 Cs (3 at 2.99 and 1 at 3.15 Å)", "O2": "1 P at 1.55 Å, 1 Sn at 2.04 Å (P–O–Sn 143°) and 1 Cs at 3.15 Å"}, "shortest_distances_of_other_pairs_Å": {"Cs–P": 3.51}, "lowest_mixture_of_other_formulas": [{"formula": "CsSnO(PO4)", "space_group": "Pna2_1", "share_of_atoms": 0.615, "formation_energy_eV_per_atom": -2.25, "structure_is_by_analogy": true}, {"formula": "CsPO3", "space_group": "P2_1/c", "share_of_atoms": 0.385, "formation_energy_eV_per_atom": -2.452, "structure_is_from": "the Materials Project"}], "energy_above_that_mixture_meV_per_atom": -11}, "structure": {"cell": {"a": 5.146, "c": 9.907}, "sites": [["Cs", "2d", "1/3", "2/3", 0.3585], ["Sn", "1a", 0, 0, 0], ["P", "2d", "1/3", "2/3", 0.8302], ["O", "2d", "1/3", "2/3", 0.6768], ["O", "6g", 0.0825, 0.3569, 0.8803]], "relaxed_in": "r²SCAN", "before_relaxation": {"source": "a guess, made by putting other elements into another crystal's structure, and relaxing or resizing it with learned potentials", "space_group": "P-3", "cell": {"a": 5.143, "c": 9.914}, "sites": [["Cs", "2d", "1/3", "2/3", 0.3579], ["Sn", "1a", 0, 0, 0], ["P", "2d", "1/3", "2/3", 0.8303], ["O", "2d", "1/3", "2/3", 0.6771], ["O", "6g", 0.0808, 0.357, 0.8806]]}}, "notes_on_the_results": {"notes": ["Through its 6 O, Sn shares corners with 6 P. Through its 4 O, P shares corners with 3 Sn. That count leaves out Cs.", "The relaxed crystal is itself among the listed phases, one built by analogy with a form of K₂SnP₂O₈.", "No moments survive from a start with parallel spins.", "The band gap is direct, at Γ."]}, "run_times": {"relaxation_and_ground_state": ["The learned potential PET-MAD, first guess at the structure, which DFT may not use (13 atoms): 15 s on 4 vCPUs (AMD EPYC).", "r²SCAN single point, 3 runs (13 atoms): from 5 s (32 k-points) to 12 s (196 k-points) on 4 vCPUs, summing to 24 s.", "r²SCAN relaxation (13 atoms, 48 k-points, 5 steps): 11 s on 4 vCPUs (Intel Xeon).", "r²SCAN single point with band energies, 2 runs (13 atoms, 48 k-points): 4 s (bands at 3 k-points) and 21 s (bands at 52 k-points) on 4 vCPUs.", "r²SCAN+SOC single point with band energies (13 atoms, 32 k-points, bands at 8 k-points): 7 s on 16 vCPUs (AMD EPYC).", "Together these used 6.9 vCPU-minutes."]}}